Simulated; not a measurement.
{"formula": "Cu4O(PO4)2", "space_group": "Pnma", "property": "relaxed structure and formation energy", "method": {"name": "r²SCAN", "program": "dft", "known_error": "On oxides and halides in our tests, it missed measured formation enthalpies by 0.07 eV per atom and volumes by 1% on average. Its competing phases and elements may have used any of our builds. Put on one zero, their energies agreed within 0.13 meV per atom in nine of ten, but about one magnetic run in fifty ended in another state."}, "notes": ["A learned potential took the relaxation's first steps, and DFT finished it. No distortion of lower symmetry was looked for, except any that an order of spins or orbitals brings, so the crystal may be unstable against one.", "The hull is built from a list of measured and predicted phases of these elements, in the same method. Most of those were relaxed by a learned potential and then loosely by DFT, which in a few left the potential's cell as it was.", "In our tests the cohesive energies of 22 transition metals missed by 0.4 eV per atom on average, and a compound carries its elements' errors in proportion.", "A label such as Cu1 counts that element's sites, in the structure's order.", "The formation energy is relative to fcc Cu, black P (measured enthalpies usually start from red P or else from white P, which lies higher) and O₂ molecules.", "r²SCAN can choose the wrong magnetic order, or give one to a crystal that really has none."], "caution": "Some of these results are doubtful; see the notes after them.", "values": {"formation_energy_eV_per_atom": -1.541, "energy_above_hull_meV_per_atom": 7, "cohesive_energy_eV_per_atom": 4.74, "band_gap_eV": 1.09, "gap_is_direct": false, "least_direct_gap_eV": 1.16, "density_g_per_cm3": 4.49, "volume_Å3_per_atom": 11.35, "magnetic_order": "ferrimagnetic", "kind_of_order_is_decided_in_this_method": true, "net_moment_μB_per_formula_unit": 0.0, "dimensions_of_bonding": 3, "is_polar": false, "nearest_neighbours_Å": {"P–O": 1.5, "Cu–O": 1.85}, "neighbours": {"Cu1": "5 O at 1.85 to 2.17 Å [distorted CuO₅ trigonal bipyramid]", "Cu2": "5 O at 1.92 to 2.18 Å [CuO₅ trigonal bipyramid]", "Cu3": "5 O (4 at 1.89 to 1.99 and 1 at 2.38 Å) [distorted CuO₅ square pyramid]", "P1 and P2": "4 O at 1.50 to 1.56 Å", "O1": "1 P at 1.56 Å and 3 Cu (1 at 1.93 and 2 at 2.38 Å)", "O2, O6 and O7": "1 P at 1.54 to 1.56 Å and 2 Cu at 1.96 to 2.18 Å", "O3": "1 P at 1.53 Å and 2 Cu at 1.92 and 2.17 Å", "O4": "4 Cu (1 at 1.88, 2 at 1.89 and 1 at 2.00 Å)", "O5": "1 P at 1.50 Å and 1 Cu at 1.85 Å (P–O–Cu 177°)"}, "shortest_distances_of_other_pairs_Å": {"Cu–Cu": 2.96}, "lowest_mixture_of_other_formulas": [{"formula": "Cu3(PO4)2", "space_group": "P-1", "share_of_atoms": 0.867, "formation_energy_eV_per_atom": -1.667, "structure_is_from": "the Materials Project"}, {"formula": "CuO", "space_group": "C2/c", "share_of_atoms": 0.133, "formation_energy_eV_per_atom": -0.771, "structure_is_from": "the Materials Project"}], "energy_above_that_mixture_meV_per_atom": 7}, "measured": ["Measured on Cu4P2O9 (P-1): volume 11.21 Å³/atom (diffraction).", "Measured on Cu4P2O9 (P-1): volume 11.25 Å³/atom (diffraction)."], "structure": {"cell": {"a": 8.083, "b": 6.243, "c": 13.493}, "sites": [["Cu", "4c", 0.0688, 0.25, 0.0876], ["Cu", "4c", 0.357, 0.25, 0.9454], ["Cu", "8d", 0.1454, 0.0051, 0.6575], ["P", "4c", 0.1554, 0.25, 0.4175], ["P", "4c", 0.4984, 0.25, 0.6571], ["O", "4c", 0.0909, 0.25, 0.5266], ["O", "4c", 0.0986, 0.25, 0.7439], ["O", "4c", 0.121, 0.25, 0.9296], ["O", "4c", 0.3009, 0.25, 0.0898], ["O", "4c", 0.3405, 0.25, 0.4182], ["O", "8d", 0.0913, 0.0452, 0.3643], ["O", "8d", 0.1106, 0.5484, 0.152]], "relaxed_in": "r²SCAN", "before_relaxation": {"source": "a calculated one from the Materials Project", "space_group": "Pnma", "cell": {"a": 8.155, "b": 6.381, "c": 13.634}, "sites": [["Cu", "4c", 0.0628, 0.25, 0.0879], ["Cu", "4c", 0.3551, 0.25, 0.9479], ["Cu", "8d", 0.1473, 0.0072, 0.6571], ["P", "4c", 0.1499, 0.25, 0.4152], ["P", "4c", 0.4968, 0.25, 0.6568], ["O", "4c", 0.0901, 0.25, 0.5244], ["O", "4c", 0.0973, 0.25, 0.7445], ["O", "4c", 0.1183, 0.25, 0.9303], ["O", "4c", 0.2979, 0.25, 0.0938], ["O", "4c", 0.3346, 0.25, 0.4102], ["O", "8d", 0.0854, 0.0474, 0.3626], ["O", "8d", 0.1121, 0.5504, 0.1512]]}}, "notes_on_the_results": {"notes": ["Through its 5 O, Cu1 shares edges with 3 Cu, and corners with 4 P. Through their 5 O, Cu2 and Cu3 each share edges with 3 Cu, and corners with 2 Cu (Cu–O–Cu 115°) and 4 P. Through its 4 O, each P shares corners with 8 Cu.", "Another structure of this formula, a measured one (COD 1528306) in space group P-1, lies 4 meV per atom above the crystal, which counts as a tie, and has nearly the same volume.", "The relaxed crystal is itself among the listed phases, one from the Materials Project, and the Materials Project or the COD lists a sample in its space group.", "Its opposed Cu moments are equal, as in an antiferromagnet, and it counts as ferrimagnetic only because the cell that was calculated lacks the symmetry that relates their sites in the structure that is given.", "In its magnetic order, a distortion shifts atoms by up to 0.04 Å, which is averaged out in the structure that is given. Before that averaging, 3/4 of Cu2 has 5 O at 1.92 to 2.22 Å and 1/4 has 5 O (2 at 1.92, 1 at 2.00 and 2 at 2.18 Å); half of Cu1 has 5 O at 1.85 to 2.16 Å and half has 5 O at 1.85 to 2.18 Å.", "The band gap runs from the top of the valence bands at a point near k = (0.07, 0.21, 0.48) in the spin of the negative moments to the bottom of the conduction bands at the zone-boundary point k = (0.5, 0, 0) in the other. The least direct gap within one spin lies at the zone-boundary point k = (0.5, 0, 0). Here k is in the reciprocal axes of the conventional cell.", "Without a U, the gap in r²SCAN of a compound with moments on an open d shell can be several times too narrow."]}, "run_times": {"relaxation_and_ground_state": ["The learned potential PET-MAD, first guess at the structure, which DFT may not use (60 atoms): 29 s on 4 vCPUs (AMD EPYC).", "r²SCAN single point, 95 runs: from 19 s (60 atoms, 36 k-points, light settings) to 4.5 min (120 atoms, 36 k-points, spin-polarised) on 16 vCPUs, summing to 99 min.", "r²SCAN relaxation, 5 runs (spin-polarised): from 55 s (60 atoms, 36 k-points, 6 steps) to 2.0 min (120 atoms, 8 k-points, 6 steps) on 16 vCPUs (AMD EPYC), summing to 7.5 min.", "r²SCAN single point with band energies, 3 runs (60 atoms, 72 k-points, spin-polarised): from 2.6 min (bands at 15 k-points) to 6.2 min (bands at 64 k-points) on 16 vCPUs (AMD EPYC), summing to 13 min.", "Together these used 32 vCPU-hours."]}}